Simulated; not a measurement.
{"material": "monolayer MoS₂ on TaS₂", "family": "contacts to monolayer semiconductors", "design": {"channel": "MoS2", "contact": "TaS2", "face": null}, "system": "monolayer MoS₂ on TaS₂", "channel": "MoS₂", "contact": "TaS₂", "contact_structure": "2H", "contact_face": "(0001)", "method": "One unstrained sheet on a slab of the contact, relaxed in r²SCAN+rVV10 by our DFT code, with 0.1 eV of Gaussian smearing, from a structure that the learned potential PET-MAD had chosen and relaxed. The free sheet's HSE06 band edges, with spin–orbit shifts from r²SCAN in VASP, are placed by the electrostatic potential at the sheet's innermost atoms. The values are the cells' weighted mean.", "check_against_measurements": {"summary": "Against published spectra of 18 monolayers on clean conductors (such as those of Bruix et al.), hole barriers were 0.20 eV off (root mean square, and 0.64 at worst), and the change from one channel to another 0.13 eV off, while three monolayer transistors' electron barriers (Xing et al. and Liu et al.) were 0.16 to 0.63 eV under the calculated ones. The change from one contact to another is much less sure: in those spectra it was 0.23 eV off, no better than predicting no change (0.20), and in devices, mostly of thicker flakes that were calculated as one sheet, it was 0.34 eV off against 0.42, a gain that rests on one laboratory's series, with only 5 of 14 large calculated changes measured at half their size or more. One more measured contact gave no result, as its relaxation didn't settle. A later comparison, with one spectrum each of MoSSe, WSSe, PtTe₂, phosphorene, arsenene and PbI₂ (such as that of Sakano et al.), was worse: their hole barriers were 0.38 eV off (0.73 for phosphorene), and a change of channel 0.41 eV, against 0.73 for predicting none. Beyond those, only the dichalcogenides of Mo and W, PtSe₂, InSe and GaSe were compared. The other properties, the metallic compounds and most of the other contacts weren't.", "properties": {"electron barrier": {"bar": "missed, with an error of 0.23 eV in a change of contact in spectra, against 0.20 for predicting no change, though it met the bar in devices and, over all the spectra, for a change of channel", "least_change_taken_as_resolved": "0.45 eV"}, "hole barrier": {"bar": "missed, with an error of 0.23 eV in a change of contact in spectra, against 0.20 for predicting no change, though it met the bar in devices and, over all the spectra, for a change of channel", "least_change_taken_as_resolved": "0.45 eV"}}, "failed": {"a barrier's change between two contacts, against spectra": "an error in a change of 0.23 eV, against a bar of 0.40 and 0.20 for predicting no change, though it beat that against devices"}}, "limits": "This is an ideal, clean and static contact to an undoped sheet, unlike a metal that is evaporated straight onto one. The free sheet's edges are moved rigidly, which leaves out the contact's screening of the gap and the mixing of their states. Barriers read from transistors can be far lower. Only pure Fe, Co and Ni have spin, and no charge density wave is looked for, though a contact's free top layer can relax into one. The sheet can shift one thin slab's work function by up to about 0.3 eV.", "definitions": "The electron barrier is the sheet's conduction edge less the Fermi level, and the hole barrier the Fermi level less its valence edge. The spacing is between the two facing planes of atoms. The work of separation parts the two without letting either relax.", "free_sheet": {"structure": "2H", "lattice_A": [3.172, 3.172], "ionisation_energy_eV": 6.305, "electron_affinity_eV": 4.228}, "values": {"electron_barrier_eV": 1.716, "hole_barrier_eV": 0.362, "work_function_of_slab_underside_eV": 6.14, "vacuum_level_change_on_adding_sheet_eV": -0.191, "rigid_work_of_separation_J_per_m2": 0.301, "spacing_between_outer_planes_A": 3.308}, "cells": [{"contact_thickness": "2 layers", "contact_strains": [0.0036, 0.0036], "area_A2": 183.02, "weight": 1, "values": {"electron_barrier_eV": 1.716, "hole_barrier_eV": 0.362, "work_function_of_slab_underside_eV": 6.14, "vacuum_level_change_on_adding_sheet_eV": -0.191, "rigid_work_of_separation_J_per_m2": 0.301, "spacing_between_outer_planes_A": 3.308}, "largest_force_eV_per_A": 0.037, "structure_from_learned_potential": {"cell_A": [[-4.758, 13.736, 0.0], [-9.517, -10.989, 0.0], [0.0, 0.0, 29.804]], "symbols": ["Mo", "S", "S", "Mo", "S", "S", "Mo", "S", "S", "Mo", "S", "S", "Mo", "S", "S", "Mo", "S", "S", "Mo", "S", "S", "Mo", "S", "S", "Mo", "S", "S", "Mo", "S", "S", "Mo", "S", "S", "Mo", "S", "S", "Mo", "S", "S", "Mo", "S", "S", "Mo", "S", "S", "Mo", "S", "S", "Mo", "S", "S", "Mo", "S", "S", "Mo", "S", "S", "Mo", "S", "S", "Mo", "S", "S", "S", "S", "S", "S", "S", "S", "S", "S", "S", "S", "S", "S", "S", "S", "S", "S", "S", "S", "S", "Ta", "Ta", "Ta", "Ta", "Ta", "Ta", "Ta", "Ta", "Ta", "Ta", "Ta", "Ta", "Ta", "Ta", "Ta", "Ta", "Ta", "Ta", "Ta", "S", "S", "S", "S", "S", "S", "S", "S", "S", "S", "S", "S", "S", "S", "S", "S", "S", "S", "S", "S", "S", "S", "S", "S", "S", "S", "S", "S", "S", "S", "S", "S", "S", "S", "S", "S", "S", "S", "Ta", "Ta", "Ta", "Ta", "Ta", "Ta", "Ta", "Ta", "Ta", "Ta", "Ta", "Ta", "Ta", "Ta", "Ta", "Ta", "Ta", "Ta", "Ta", "S", "S", "S", "S", "S", "S", "S", "S", "S", "S", "S", "S", "S", "S", "S", "S", "S", "S", "S"], "positions_A": [[-11.836, 2.944, 21.244], [-11.838, 4.777, 22.803], [-11.841, 4.784, 19.694], [-13.425, 5.694, 21.247], [-13.422, 7.525, 22.803], [-13.419, 7.524, 19.688], [-15.006, 8.439, 21.244], [-15.01, 10.271, 22.802], [-15.011, 10.274, 19.687], [-16.595, 11.186, 21.244], [-16.595, 13.018, 22.801], [-16.594, 13.017, 19.686], [-10.249, 5.691, 21.246], [-10.249, 7.524, 22.803], [-10.24, 7.525, 19.692], [-11.835, 8.437, 21.245], [-11.838, 10.27, 22.802], [-11.84, 10.268, 19.69], [-13.424, 11.185, 21.245], [-13.423, 13.019, 22.802], [-13.417, 13.023, 19.697], [-15.01, 13.935, 21.244], [-15.01, 15.765, 22.802], [-15.009, 15.768, 19.687], [-8.661, 8.44, 21.246], [-8.665, 10.272, 22.804], [-8.665, 10.275, 19.689], [-10.252, 11.184, 21.246], [-10.249, 13.017, 22.803], [-10.247, 13.012, 19.69], [-11.832, 13.934, 21.247], [-11.836, 15.765, 22.804], [-11.833, 15.766, 19.688], [-13.423, 16.677, 21.246], [-13.422, 18.511, 22.802], [-13.423, 18.504, 19.692], [-7.08, 11.188, 21.247], [-7.078, 13.02, 22.802], [-7.07, 13.024, 19.691], [-8.664, 13.933, 21.244], [-8.666, 15.765, 22.803], [-8.671, 15.768, 19.691], [-10.251, 16.683, 21.246], [-10.25, 18.515, 22.802], [-10.247, 18.519, 19.691], [-11.837, 19.428, 21.244], [-11.836, 21.259, 22.802], [-11.838, 21.259, 19.687], [-3.905, 11.184, 21.245], [-3.904, 13.017, 22.802], [-3.901, 13.016, 19.689], [-5.489, 13.933, 21.246], [-5.492, 15.765, 22.804], [-5.492, 15.763, 19.689], [-7.079, 16.676, 21.246], [-7.077, 18.512, 22.802], [-7.072, 18.507, 19.696], [-8.662, 19.429, 21.245], [-8.664, 21.26, 22.802], [-8.66, 21.261, 19.686], [-10.251, 22.172, 21.245], [-10.251, 24.006, 22.802], [-10.255, 24.006, 19.697], [-9.403, -7.653, 16.332], [-6.408, -6.21, 16.327], [-9.15, -4.332, 16.33], [-11.907, -2.45, 16.328], [-6.143, -2.878, 16.328], [-8.907, -1.008, 16.317], [-11.658, 0.877, 16.33], [-3.148, -1.441, 16.328], [-5.898, 0.447, 16.33], [-8.654, 2.322, 16.332], [-11.401, 4.194, 16.325], [-0.142, 0.01, 16.329], [-2.886, 1.888, 16.328], [-5.646, 3.762, 16.328], [-8.399, 5.657, 16.328], [-2.646, 5.221, 16.319], [-5.398, 7.092, 16.33], [-8.148, 8.97, 16.331], [-5.14, 10.422, 16.317], [-8.321, -6.064, 14.773], [-5.313, -4.618, 14.78], [-8.066, -2.742, 14.774], [-10.826, -0.859, 14.773], [-5.063, -1.29, 14.775], [-7.819, 0.589, 14.777], [-10.571, 2.464, 14.774], [-2.059, 0.153, 14.776], [-4.812, 2.032, 14.776], [-7.568, 3.913, 14.78], [-10.323, 5.793, 14.779], [-8.57, -9.39, 14.78], [-1.806, 3.48, 14.777], [-4.566, 5.359, 14.774], [-7.316, 7.24, 14.773], [-11.072, -4.183, 14.774], [-4.31, 8.682, 14.774], [-7.068, 10.563, 14.777], [-13.576, 1.025, 14.774], [-9.404, -7.658, 13.227], [-6.396, -6.21, 13.227], [-9.152, -4.33, 13.224], [-11.908, -2.451, 13.224], [-6.146, -2.886, 13.226], [-8.901, -1.005, 13.223], [-11.658, 0.876, 13.224], [-3.142, -1.439, 13.226], [-5.898, 0.443, 13.226], [-8.65, 2.322, 13.227], [-11.408, 4.202, 13.227], [-0.137, 0.01, 13.227], [-2.891, 1.888, 13.226], [-5.649, 3.766, 13.227], [-8.402, 5.645, 13.227], [-2.641, 5.213, 13.224], [-5.396, 7.093, 13.224], [-8.153, 8.974, 13.227], [-5.146, 10.419, 13.224], [-10.101, -5.928, 10.104], [-7.096, -4.482, 10.104], [-9.851, -2.603, 10.104], [-12.606, -0.723, 10.104], [-6.846, -1.157, 10.104], [-9.6, 0.723, 10.104], [-12.355, 2.603, 10.104], [-3.84, 0.289, 10.104], [-6.595, 2.169, 10.104], [-9.35, 4.049, 10.104], [-7.346, -7.808, 10.104], [-0.835, 1.735, 10.104], [-3.59, 3.615, 10.104], [-6.345, 5.495, 10.104], [-9.1, 7.374, 10.104], [-3.339, 6.94, 10.104], [-6.094, 8.82, 10.104], [-4.091, -3.036, 10.104], [-5.844, 12.146, 10.104], [-8.181, -6.073, 8.559], [-5.176, -4.627, 8.559], [-7.931, -2.747, 8.559], [-10.686, -0.868, 8.559], [-4.925, -1.301, 8.559], [-7.68, 0.578, 8.559], [-10.435, 2.458, 8.559], [-1.92, 0.145, 8.559], [-4.675, 2.024, 8.559], [-7.43, 3.904, 8.559], [-10.185, 5.784, 8.559], [-8.432, -9.399, 8.559], [-1.67, 3.47, 8.559], [-4.424, 5.35, 8.559], [-7.179, 7.23, 8.559], [-10.936, -4.193, 8.559], [-4.174, 8.676, 8.559], [-6.929, 10.555, 8.559], [-13.44, 1.012, 8.559], [-10.101, -5.928, 7.0], [-7.096, -4.482, 7.0], [-9.851, -2.603, 7.0], [-12.606, -0.723, 7.0], [-6.846, -1.157, 7.0], [-9.6, 0.723, 7.0], [-12.355, 2.603, 7.0], [-3.84, 0.289, 7.0], [-6.595, 2.169, 7.0], [-9.35, 4.049, 7.0], [-7.346, -7.808, 7.0], [-0.835, 1.735, 7.0], [-3.59, 3.615, 7.0], [-6.345, 5.495, 7.0], [-9.1, 7.374, 7.0], [-3.339, 6.94, 7.0], [-6.094, 8.82, 7.0], [-4.091, -3.036, 7.0], [-5.844, 12.146, 7.0]]}, "structure_after_dft": {"cell_A": [[-4.758, 13.736, 0.0], [-9.517, -10.989, 0.0], [0.0, 0.0, 29.804]], "symbols": ["Mo", "S", "S", "Mo", "S", "S", "Mo", "S", "S", "Mo", "S", "S", "Mo", "S", "S", "Mo", "S", "S", "Mo", "S", "S", "Mo", "S", "S", "Mo", "S", "S", "Mo", "S", "S", "Mo", "S", "S", "Mo", "S", "S", "Mo", "S", "S", "Mo", "S", "S", "Mo", "S", "S", "Mo", "S", "S", "Mo", "S", "S", "Mo", "S", "S", "Mo", "S", "S", "Mo", "S", "S", "Mo", "S", "S", "S", "S", "S", "S", "S", "S", "S", "S", "S", "S", "S", "S", "S", "S", "S", "S", "S", "S", "S", "Ta", "Ta", "Ta", "Ta", "Ta", "Ta", "Ta", "Ta", "Ta", "Ta", "Ta", "Ta", "Ta", "Ta", "Ta", "Ta", "Ta", "Ta", "Ta", "S", "S", "S", "S", "S", "S", "S", "S", "S", "S", "S", "S", "S", "S", "S", "S", "S", "S", "S", "S", "S", "S", "S", "S", "S", "S", "S", "S", "S", "S", "S", "S", "S", "S", "S", "S", "S", "S", "Ta", "Ta", "Ta", "Ta", "Ta", "Ta", "Ta", "Ta", "Ta", "Ta", "Ta", "Ta", "Ta", "Ta", "Ta", "Ta", "Ta", "Ta", "Ta", "S", "S", "S", "S", "S", "S", "S", "S", "S", "S", "S", "S", "S", "S", "S", "S", "S", "S", "S"], "positions_A": [[-11.835, 2.946, 21.154], [-11.838, 4.778, 22.711], [-11.841, 4.783, 19.606], [-13.426, 5.695, 21.155], [-13.421, 7.525, 22.71], [-13.42, 7.525, 19.595], [-15.005, 8.441, 21.154], [-15.008, 10.271, 22.711], [-15.01, 10.274, 19.597], [-16.594, 11.188, 21.155], [-16.594, 13.018, 22.711], [-16.595, 13.016, 19.596], [-10.249, 5.692, 21.157], [-10.246, 7.524, 22.711], [-10.24, 7.524, 19.605], [-11.834, 8.438, 21.154], [-11.837, 10.269, 22.711], [-11.84, 10.268, 19.601], [-13.423, 11.187, 21.156], [-13.421, 13.02, 22.711], [-13.419, 13.022, 19.612], [-15.01, 13.936, 21.155], [-15.009, 15.766, 22.71], [-15.008, 15.766, 19.595], [-8.659, 8.442, 21.155], [-8.664, 10.272, 22.711], [-8.665, 10.275, 19.598], [-10.252, 11.185, 21.156], [-10.247, 13.016, 22.711], [-10.248, 13.012, 19.599], [-11.831, 13.935, 21.156], [-11.834, 15.766, 22.711], [-11.832, 15.766, 19.596], [-13.421, 16.677, 21.155], [-13.422, 18.51, 22.711], [-13.425, 18.505, 19.604], [-7.079, 11.19, 21.157], [-7.076, 13.021, 22.711], [-7.071, 13.023, 19.601], [-8.663, 13.934, 21.154], [-8.666, 15.765, 22.711], [-8.67, 15.767, 19.601], [-10.251, 16.685, 21.156], [-10.25, 18.516, 22.711], [-10.249, 18.52, 19.602], [-11.837, 19.429, 21.154], [-11.835, 21.259, 22.711], [-11.836, 21.259, 19.595], [-3.904, 11.185, 21.156], [-3.902, 13.017, 22.71], [-3.9, 13.014, 19.599], [-5.487, 13.934, 21.155], [-5.491, 15.764, 22.711], [-5.493, 15.762, 19.596], [-7.078, 16.677, 21.157], [-7.074, 18.511, 22.711], [-7.074, 18.507, 19.61], [-8.661, 19.43, 21.156], [-8.662, 21.26, 22.711], [-8.659, 21.26, 19.597], [-10.249, 22.172, 21.155], [-10.251, 24.006, 22.711], [-10.255, 24.005, 19.612], [-9.332, -7.659, 16.297], [-6.34, -6.213, 16.291], [-9.079, -4.336, 16.295], [-11.838, -2.455, 16.297], [-6.07, -2.882, 16.294], [-8.836, -1.015, 16.284], [-11.588, 0.875, 16.296], [-3.079, -1.449, 16.293], [-5.83, 0.445, 16.294], [-8.584, 2.32, 16.297], [-11.329, 4.189, 16.291], [-0.075, 0.009, 16.294], [-2.813, 1.884, 16.294], [-5.577, 3.753, 16.293], [-8.329, 5.654, 16.291], [-2.578, 5.218, 16.286], [-5.329, 7.088, 16.296], [-8.081, 8.965, 16.296], [-5.068, 10.42, 16.286], [-8.252, -6.07, 14.736], [-5.245, -4.626, 14.747], [-7.994, -2.744, 14.741], [-10.753, -0.86, 14.742], [-4.993, -1.289, 14.739], [-7.751, 0.579, 14.744], [-10.501, 2.459, 14.737], [-1.994, 0.144, 14.741], [-4.733, 2.025, 14.74], [-7.498, 3.914, 14.746], [-10.253, 5.789, 14.743], [-8.492, -9.394, 14.746], [-1.737, 3.482, 14.743], [-4.496, 5.351, 14.741], [-7.243, 7.236, 14.736], [-10.999, -4.191, 14.742], [-4.244, 8.681, 14.743], [-6.99, 10.557, 14.743], [-13.507, 1.02, 14.74], [-9.334, -7.663, 13.194], [-6.327, -6.212, 13.191], [-9.081, -4.332, 13.19], [-11.837, -2.454, 13.196], [-6.072, -2.888, 13.194], [-8.832, -1.01, 13.189], [-11.588, 0.872, 13.19], [-3.072, -1.446, 13.191], [-5.83, 0.442, 13.191], [-8.577, 2.32, 13.194], [-11.334, 4.197, 13.191], [-0.068, 0.01, 13.195], [-2.814, 1.886, 13.192], [-5.578, 3.76, 13.193], [-8.332, 5.645, 13.191], [-2.573, 5.213, 13.19], [-5.322, 7.09, 13.191], [-8.083, 8.972, 13.194], [-5.072, 10.417, 13.189], [-10.101, -5.928, 10.238], [-7.096, -4.482, 10.238], [-9.851, -2.603, 10.238], [-12.606, -0.723, 10.238], [-6.846, -1.157, 10.238], [-9.6, 0.723, 10.238], [-12.355, 2.603, 10.238], [-3.84, 0.289, 10.238], [-6.595, 2.169, 10.238], [-9.35, 4.049, 10.238], [-7.346, -7.808, 10.238], [-0.835, 1.735, 10.238], [-3.59, 3.615, 10.238], [-6.345, 5.495, 10.238], [-9.1, 7.374, 10.238], [-3.339, 6.94, 10.238], [-6.094, 8.82, 10.238], [-4.091, -3.036, 10.238], [-5.844, 12.146, 10.238], [-8.181, -6.073, 8.692], [-5.176, -4.627, 8.692], [-7.931, -2.747, 8.692], [-10.686, -0.868, 8.692], [-4.925, -1.301, 8.692], [-7.68, 0.578, 8.692], [-10.435, 2.458, 8.692], [-1.92, 0.145, 8.692], [-4.675, 2.024, 8.692], [-7.43, 3.904, 8.692], [-10.185, 5.784, 8.692], [-8.432, -9.399, 8.692], [-1.67, 3.47, 8.692], [-4.424, 5.35, 8.692], [-7.179, 7.23, 8.692], [-10.936, -4.193, 8.692], [-4.174, 8.676, 8.692], [-6.929, 10.555, 8.692], [-13.44, 1.012, 8.692], [-10.101, -5.928, 7.139], [-7.096, -4.482, 7.139], [-9.851, -2.603, 7.139], [-12.606, -0.723, 7.139], [-6.846, -1.157, 7.139], [-9.6, 0.723, 7.139], [-12.355, 2.603, 7.139], [-3.84, 0.289, 7.139], [-6.595, 2.169, 7.139], [-9.35, 4.049, 7.139], [-7.346, -7.808, 7.139], [-0.835, 1.735, 7.139], [-3.59, 3.615, 7.139], [-6.345, 5.495, 7.139], [-9.1, 7.374, 7.139], [-3.339, 6.94, 7.139], [-6.094, 8.82, 7.139], [-4.091, -3.036, 7.139], [-5.844, 12.146, 7.139]]}}], "run_times": ["starting structure from the learned potential PET-MAD (177 atoms): 69 s on 16 vCPUs (Intel Xeon).", "r²SCAN+rVV10 relaxation in our DFT code (177 atoms): 833 s on 60 vCPUs (AMD EPYC).", "r²SCAN+rVV10 single point in our DFT code (177 atoms): 143 s on 60 vCPUs (AMD EPYC).", "r²SCAN+rVV10 single points on the whole and its two parts in our DFT code (177 atoms): 240 s on 60 vCPUs (AMD EPYC)."]}